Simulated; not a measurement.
{"formula": "Ga2AlSb3", "space_group": "I-4m2", "property": "point defect", "of": {"defect": "Ga on Al's site"}, "method": {"name": "r²SCAN+rVV10 supercell at one k-point, searched from several starting structures in PBEsol, corrected for its size, and set against HSE06's band edges", "program": "VASP 6.6.1, with our DFT code for the band edges and the permittivity, and pydefect 0.10.1 for the correction", "known_error": "This sort of defect wasn't checked systematically, but donors' levels deeper than 0.1 eV were 0.4 eV from measured ones on average, and anion vacancies' 0.6 eV; formation energies were 0.5 eV off for Schottky and Frenkel pairs, nearly all in halides, and a like calculation of neutral oxygen vacancies was 0.8 eV off."}, "notes": ["Charges from +2 to −2 were calculated, in a supercell of 54 atoms whose images lie 13.0 Å apart. There, at one mean-value k-point, away from Γ, VASP relaxed 16 defect structures with PBEsol, and then, with r²SCAN+rVV10, the best at each charge that the defect held. A relaxation stops, often at its first step in the second functional, once it is predicted to gain under 4 meV more in the first or 8 meV in the second, and that gain is counted. One that runs out of steps may have up to 50 meV left. The size correction (after Kumagai and Oba) uses a static permittivity of 14.3 to 14.4 by axis.", "The remaining notes are on the crystal's structure and ground state.", "Without spin–orbit coupling, a narrow gap in r²SCAN+rVV10 of a compound of Sb, Te, Hg or Tl can be too wide as well as too narrow.", "With spin–orbit coupling a gap in r²SCAN+rVV10 is usually too narrow, so it needn't be nearer the real one than the gap without."], "caution": "Some of these results are doubtful; see the notes after them.", "structure": {"cell": {"a": 4.329, "c": 18.37}, "sites": [["Ga", "4e", 0, 0, 0.3328], ["Al", "2a", 0, 0, 0], ["Sb", "2c", 0, 0.5, 0.25], ["Sb", "4f", 0, 0.5, 0.584]], "relaxed_in": "r²SCAN+rVV10", "starting_structure": "a guess, made by putting other elements into another crystal's structure, and relaxing or resizing it with learned potentials"}, "values": {"host_band_gap_eV": 1.18, "stable_charges": [0], "transition_levels": [], "formation_energy_with_fermi_level_at_valence_band_top_eV": {"0": -0.03, "-1": 1.82}, "formation_energy_with_fermi_level_in_mid_gap_eV": -0.03, "growth_for_these_energies": {"favours_the_defect": "most", "chemical_potentials_from_elements_at_0_K_eV": {"Ga": 0.0, "Al": -0.06}, "in_equilibrium_with": ["solid AlSb from the Materials Project", "solid GaSb from the Materials Project"]}}, "ground_state": {"method": "r²SCAN+rVV10", "program": "our DFT code", "energy_above_hull_meV_per_atom": 3, "magnetic_order": "none"}, "notes_on_the_results": {"notes": ["Aligned by the mean electrostatic potential, HSE06's valence-band top lies 0.16 eV below r²SCAN+rVV10's, and its conduction-band bottom 0.19 eV above r²SCAN+rVV10's, whose gap is 0.83 eV with the supercell's settings. These values leave out spin–orbit coupling, which narrows the ground state's gap by 0.21 eV. Unless it is said below, a deep level stays put while those edges move, so its depth changes by that edge's shift.", "The defect is neutral at every Fermi level, with no level in the gap.", "At a charge of 0, it has 4 Sb at 2.65 Å, where Al had 4 Sb at 2.66 Å.", "These energies put the crystal 3 meV per atom above its competing phases of other formulas, which is within the functional's error, so it is taken as level with them, which narrows the chemical potentials' range or fixes them.", "With the Fermi level at the valence-band top, the formation energy is 3.37 eV at a charge of −2. By these runs that charge is never stable, and in a larger cell the defect may not keep it.", "When neutral it costs about nothing, so it mixes freely with the host.", "At a charge of −1, where it isn't stable, the last carriers may be the band's own, which only so small a cell holds near the defect. An electron that might trap itself beside it wasn't sought. Only the nearest neighbours are listed, so longer bonds may be left out."]}, "run_times": {"this_property": ["Our DFT code, r²SCAN single point, 2 runs (6 atoms): 6 s (64 k-points) and 9 s (243 k-points) on 4 vCPUs (AMD EPYC).", "Our DFT code, r²SCAN single point with band energies, 3 runs (6 atoms, 147 k-points): from 7 s (bands at 4 k-points) to 14 s (bands at 92 k-points) on 4 vCPUs (AMD EPYC), summing to 29 s.", "Our DFT code, HSE06 single point with band energies (6 atoms, 147 k-points, bands at 3 k-points): 72 s on 16 vCPUs (AMD EPYC).", "Our DFT code, r²SCAN DFPT Γ-point phonons, permittivity and Born charges with their ground state (6 atoms, 147 k-points, 1,176-point k-mesh for the density and further k-points of its own for the field's response): 53 s on 16 vCPUs (AMD EPYC).", "pydefect, finite-size charge corrections, 14 runs: 2 s each on 4 vCPUs (Intel Xeon), summing to 28 s.", "Its runs, timed or not, include those on the perfect crystal, and any on an element, but not those behind its hull of competing phases."]}}